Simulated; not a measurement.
{"formula": "PaO2Br", "space_group": "Cmcm", "property": "one free layer's structure and bands, and the energy to peel it off the crystal", "method": {"name": "r²SCAN+rVV10, with HSE06 for the gap that is marked so", "program": "dft", "known_error": "In our tests its exfoliation energies lay within the wide scatter of measurements for three crystals and 35% under the one measurement for a fourth, the gaps of 11 monolayers were on average a fifth narrower than tunnelling spectra give on a substrate (which itself narrows them), and the ionisation energies of three dichalcogenides were within 0.15 eV of the usual values on a substrate, so that with the narrow gaps their affinities came out 0.4 to 0.6 eV too large, while wide-gap BN's ionisation energy was 1.5 eV too small. Those tests were all without HSE06."}, "notes": ["X lies along the layer's a, and Y along its b.", "The layer's other figures leave out spin–orbit coupling.", "The shortest contact between the crystal's layers is Br–Br.", "The layer was relaxed with about 14 Å of vacuum between its images, keeping its symmetry, and wasn't tested for distortions or unstable vibrations. Its cell is converged to about 0.3% by its stress, with any steps made between relaxations in fixed cells.", "The space group and the ground state are the bulk crystal's, as are the sizes of the errors in the later notes, though their warnings about the method hold for the layer too.", "The remaining notes are on the crystal's structure and ground state.", "Few compounds of Pa have been made, so a missing competing phase is likelier than usual.", "Where empty 5f levels set the gap, that in r²SCAN+rVV10 can be far narrower than a hybrid functional's, and we haven't tested it against measurement.", "With spin–orbit coupling a gap in r²SCAN+rVV10 is usually too narrow, so it needn't be nearer the real one than the gap without."], "caution": "Some of these results are doubtful; see the notes after them.", "structure": {"free_layer": {"layer_group_in_its_standard_setting": "pmma", "cell": {"a": 4.037, "b": 4.165, "gamma": 90.0}, "columns": ["element", "x", "y", "height_Å"], "atoms": [["Pa", 0.75, 0.0, -1.587], ["Pa", 0.25, 0.0, 1.587], ["O", 0.75, 0.5, -1.59], ["O", 0.25, 0.0, -0.725], ["O", 0.75, 0.0, 0.725], ["O", 0.25, 0.5, 1.59], ["Br", 0.25, 0.0, -3.777], ["Br", 0.75, 0.0, 3.777]], "relaxed_in": "r²SCAN+rVV10"}, "bulk_crystal": {"cell": {"a": 4.165, "b": 20.243, "c": 4.037}, "sites": [["Pa", "4c", 0, 0.0783, 0.25], ["O", "4c", 0, 0.5787, 0.25], ["O", "4c", 0, 0.9642, 0.25], ["Br", "4c", 0, 0.8136, 0.25]], "relaxed_in": "r²SCAN+rVV10", "starting_structure": "a guess, made by putting other elements into another crystal's structure, and relaxing or resizing it with learned potentials"}}, "values": {"exfoliation_energy_meV_per_Å2": 13.8, "exfoliation_energy_meV_per_atom": 29, "layer_band_gap_eV": 2.81, "layer_gap_is_direct": null, "layer_least_direct_gap_eV": 2.9, "layer_least_direct_gap_at": "Γ", "layer_band_gap_hse06_eV": 4.05, "layer_band_gap_with_spin_orbit_eV": 2.42, "layer_ionisation_energy_eV": 7.9, "layer_electron_affinity_eV": 5.09, "layer_magnetic_order": "none", "layer_thickness_between_outermost_nuclei_Å": 7.55, "layer_strain_when_freed_percent": 0.0, "layer_spacing_in_the_crystal_Å": 10.12, "shortest_contact_between_layers_Å": 3.88}, "ground_state": {"method": "r²SCAN+rVV10", "program": "dft", "energy_above_hull_meV_per_atom": 0, "magnetic_order": "none"}, "notes_on_the_results": {"notes": ["The layer's gap comes out indirect, with its valence top at Γ and its conduction bottom at Y, but by under 0.1 eV, too little for the method to settle.", "In HSE06, by the DFT code, at the same positions and without spin–orbit coupling, the layer's gap is 4.05 eV, indirect by 0.14 eV. Spin–orbit coupling, which is left out, may narrow this gap, as it does those of UO₃'s forms by 0.4 to 1.0 eV (Wei et al., 2025). Without it, HSE06's gaps for four of those are 0.3 to 1.3 eV wider than the measured ones. The crystal's gap in HSE06 is 3.84 eV.", "In the DFT code's r²SCAN+rVV10, the layer's gap is 2.42 eV with spin–orbit coupling and 2.81 eV without."]}, "run_times": {"this_property": ["r²SCAN+rVV10 single point, 6 runs (8 atoms): from 6 s (25 k-points, cell with vacuum) to 12 s (36 k-points, cell with vacuum) on 4 vCPUs (AMD EPYC), summing to 52 s.", "r²SCAN+rVV10 relaxation in a fixed cell, 3 runs (8 atoms, 36 k-points, cell with vacuum): from 10 s to 19 s (both of those: 4 steps) on 4 vCPUs (AMD EPYC), summing to 48 s.", "r²SCAN+rVV10 single point with band energies, 2 runs (8 atoms, bands at 60 k-points): 8 s (30 k-points) and 10 s (36 k-points, cell with vacuum) on 16 vCPUs.", "r²SCAN+rVV10 single point with band energies, 2 runs (8 atoms, bands at 25 k-points): 11 s (36 k-points, cell with vacuum) and 16 s (30 k-points) on 4 vCPUs (AMD EPYC).", "HSE06 single point with band energies, 2 runs (8 atoms): 45 s (60 k-points, bands at 3 k-points) and 92 s (30 k-points, bands at 7 k-points) on 16 vCPUs (AMD EPYC).", "r²SCAN+rVV10+SOC single point with band energies, 2 runs (8 atoms, 25 k-points, cell with vacuum): 9 s (with a search for the band edges over many further k-points) and 10 s (bands at 13 k-points) on 16 vCPUs (AMD EPYC).", "Together these used 55 vCPU-minutes."]}}